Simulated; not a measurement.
{"formula": "C4H14N2O6S2Zn", "space_group": "C2/c", "property": "band gap under pressure", "method": {"name": "r²SCAN+rVV10, from cells of slightly less and more volume with the shape and atoms relaxed, at 0 K", "program": "dft", "known_error": "In our tests of r²SCAN on nine mostly stiff crystals without moments, the gap's dE/d ln V was on average 1.0 eV from the measured one and its dE/dP 7 meV per GPa, though a soft crystal's error per GPa can be many times that."}, "notes": ["Its molecules, chains or layers are only weakly bound to one another, so the modulus, and any slope per GPa, is rough.", "The remaining notes are on the crystal's structure and ground state.", "The gap in r²SCAN+rVV10 is typically 20 to 30% too narrow, by our tests."], "values": {"gap_slope_with_pressure_meV_per_GPa": 74.6, "gap_slope_with_log_volume_eV": -1.6, "least_direct_gap_slope_with_log_volume_eV": -1.85, "hydrostatic_bulk_modulus_GPa": 21.5}, "structure": {"cell": {"a": 16.985, "b": 8.548, "c": 8.12, "beta": 106.96}, "sites": [["N", "8f", 0.1028, 0.1383, 0.129], ["H", "8f", 0.0606, 0.2154, 0.0526], ["H", "8f", 0.0908, 0.133, 0.2475], ["H", "8f", 0.0941, 0.0288, 0.0705], ["H", "8f", 0.1635, 0.3139, 0.9168], ["H", "8f", 0.198, 0.2952, 0.2368], ["H", "8f", 0.1939, 0.1173, 0.9069], ["H", "8f", 0.2295, 0.0993, 0.2281], ["Zn", "4e", 0, 0.5219, 0.25], ["C", "8f", 0.1889, 0.1907, 0.1562], ["C", "8f", 0.2058, 0.2233, 0.9864], ["O", "8f", 0.0214, 0.3374, 0.5766], ["O", "8f", 0.0994, 0.415, 0.379], ["O", "8f", 0.093, 0.1434, 0.4609], ["S", "8f", 0.1039, 0.308, 0.5347]], "relaxed_in": "r²SCAN+rVV10", "starting_structure": "a measured one from the Crystallography Open Database"}, "ground_state": {"method": "r²SCAN+rVV10", "program": "dft", "energy_above_hull_meV_per_atom": 144, "band_gap_eV": 5.11, "magnetic_order": "none"}, "notes_on_the_results": {"notes": ["With 2% less and more volume (steps of 0.02 in ln V), and the shape and atoms relaxed, the pressure changes by +0.45 and −0.40 GPa, which is a bulk modulus of 21.5 GPa. Each 1% of volume changes a by 0.56%, b by 0.09% and c by 0.23%, and the angles too.", "The r²SCAN+rVV10 gap changes by +31 meV when squeezed and by −33 meV when stretched, so dE/d ln V is −1.60 eV and dE/dP is 74.6 meV per GPa.", "The least direct gap changes by +37 meV when squeezed and by −37 meV when stretched, so its dE/d ln V is −1.85 eV and its dE/dP is 86.4 meV per GPa."]}, "run_times": {"this_property": ["r²SCAN+rVV10 relaxation in a fixed cell, 9 runs (58 atoms, 75 k-points): from 20 s (1 step) to 70 s (9 steps) on 16 vCPUs (AMD EPYC), summing to 6.6 min.", "r²SCAN+rVV10 single point with band energies, 3 runs (58 atoms, 24 k-points, bands at 34 k-points): 14 to 18 s each on 16 vCPUs (AMD EPYC), summing to 49 s.", "Together these used 2.0 vCPU-hours."]}}